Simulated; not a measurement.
{"formula": "CsRhP2S7", "space_group": "C2", "property": "spin–orbit splittings at the band edges", "method": {"name": "r²SCAN with spin–orbit coupling", "program": "dft", "known_error": "In our tests on 11 semiconductors with no atom heavier than tellurium, r²SCAN's split-off energies were typically 5% under the measured ones (in Carrier and Wei, arXiv:cond-mat/0403409), while its gaps are usually too narrow, and its spin splittings have had only one test against measurement (Sakano et al., arXiv:1205.3005)."}, "notes": ["The bands, and so the gap, were made self-consistent with spin–orbit coupling, with no atom moved.", "Coordinates of k are in the reciprocal axes of the conventional cell.", "The remaining notes are on the crystal's structure and ground state.", "The gap in r²SCAN+rVV10 is typically 20 to 30% too narrow, by our tests."], "structure": {"cell": {"a": 8.696, "b": 9.481, "c": 6.676, "beta": 96.83}, "sites": [["Cs", "2a", 0, 0, 0], ["Rh", "2b", 0, 0.5868, 0.5], ["P", "4c", 0.2013, 0.2435, 0.5741], ["S", "2b", 0, 0.1145, 0.5], ["S", "4c", 0.1458, 0.4209, 0.7137], ["S", "4c", 0.1629, 0.6145, 0.2368], ["S", "4c", 0.173, 0.76, 0.6631]], "relaxed_in": "r²SCAN+rVV10", "starting_structure": "a calculated one from the Open Quantum Materials Database"}, "values": {"r²SCAN_gap_without_the_coupling_eV": 1.59, "r²SCAN_gap_with_the_coupling_eV": 1.55, "valence_top_at": "near k = (0.52, 0.02, 0.06)", "conduction_bottom_at": "zone-boundary point k = (0.5, 0.5, −0.5)", "valence_spin_splitting_meV": 84, "conduction_spin_splitting_meV": 0, "conduction_spin_splitting_coefficient_α_eV_Å": "under 0.05"}, "ground_state": {"method": "r²SCAN+rVV10", "program": "dft", "energy_above_hull_meV_per_atom": 7, "magnetic_order": "none"}, "notes_on_the_results": {"notes": ["Without the coupling, neither edge is a threefold level that lies clear of the other bands, so no split-off energy is given.", "Spins at the valence edge: the band's two branches lie 84 meV apart, with their spins along [1 0 3]. The edge is a valley away from the k-points at which time reversal makes them meet, so it has no linear coefficient. Of such points the band comes nearest to the edge at the zone-boundary point k = (0.5, 0.5, 0), 94 meV lower, near which its branches part by 2αk, with α of 0.30 eV Å roughly along [1 −3 0] and next to nothing across it.", "Spins at the conduction edge: the band's two branches lie within 1 meV of each other. Near the zone-boundary point k = (0.5, 0.5, −0.5) they have no splitting that is linear in k, or one with a coefficient under 0.05 eV Å. The fit gives about 0.044, which is too small to be resolved here."]}, "run_times": {"this_property": ["r²SCAN single point, 2 runs (11 atoms): 12 s (36 k-points) and 30 s (150 k-points) on 4 vCPUs (Intel Xeon).", "r²SCAN single point with band energies (11 atoms, 36 k-points, bands at 91 k-points): 11 s on 16 vCPUs (Intel Xeon).", "r²SCAN single point with band energies (11 atoms, 36 k-points, bands at 59 k-points): 27 s on 4 vCPUs (Intel Xeon).", "r²SCAN+SOC single point with band energies (11 atoms, 36 k-points, with a search for the band edges over many further k-points): 55 s on 16 vCPUs (Intel Xeon).", "Together these used 22 vCPU-minutes."]}}